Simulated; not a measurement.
{"formula": "La12Fe3In2", "space_group": "I4/mmm", "property": "relaxed structure and formation energy", "method": {"name": "r²SCAN", "program": "dft", "known_error": "On magnetic metals in our tests, it missed measured formation enthalpies by 0.08 eV per atom and volumes by 2% on average. Its competing phases and elements may have used any of our builds. Put on one zero, their energies agreed within 0.13 meV per atom in nine of ten, but about one magnetic run in fifty ended in another state."}, "notes": ["DFT took every step of the relaxation. No distortion of lower symmetry was looked for, except any that an order of spins or orbitals brings, so the crystal may be unstable against one.", "The hull is built from a list of measured and predicted phases of these elements, in the same method. Most of those were relaxed by a learned potential and then loosely by DFT, which in a few left the potential's cell as it was.", "In our tests the cohesive energies of 22 transition metals missed by 0.4 eV per atom on average, and a compound carries its elements' errors in proportion.", "The states at the Fermi level are averaged over about 0.1 eV.", "A label such as La1 counts that element's sites, in the structure's order.", "The formation energy is relative to double hcp La, ferromagnetic bcc Fe and tetragonal In.", "Our list of phases has no other structure of this formula, so none was compared.", "r²SCAN puts the magnetic metals Cr, Fe and Co too low in energy beside many of their compounds, so one that has been made can seem unstable, most of all where that element is among its competing phases. In our tests, the formation energies of CoSb, Co₂P, Zr₂Co, HfCo₂, FeGe, FeSi and Cr₃Si lay about 0.1 to 0.2 eV per atom above measured ones, but those of Pt's alloys with Cr or Fe (CrPt₃, FePt, FePt₃ and Fe₃Pt) lay about as far below.", "r²SCAN can give a metal moments that are too large, or that the real one lacks, and can choose the wrong order."], "caution": "Some of these results are doubtful; see the notes after them.", "structure": {"cell": {"a": 10.14, "c": 10.599}, "sites": [["La", "8h", 0.3086, 0.3086, 0], ["La", "16n", 0, 0.2428, 0.1944], ["Fe", "2a", 0, 0, 0], ["Fe", "4e", 0, 0, 0.3853], ["In", "4c", 0, 0.5, 0]], "relaxed_in": "r²SCAN", "before_relaxation": {"source": "a guess, made by putting other elements into another crystal's structure, and relaxing or resizing it with learned potentials", "space_group": "I4/mmm", "cell": {"a": 10.182, "c": 10.545}, "sites": [["La", "8h", 0.3064, 0.3064, 0], ["La", "16n", 0, 0.2413, 0.1939], ["Fe", "2a", 0, 0, 0], ["Fe", "4e", 0, 0, 0.3869], ["In", "4c", 0, 0.5, 0]]}}, "values": {"formation_energy_eV_per_atom": -0.083, "energy_above_hull_meV_per_atom": 101, "cohesive_energy_eV_per_atom": 3.96, "band_gap_eV": 0.0, "states_at_fermi_level_per_eV_per_atom": 0.89, "unenhanced_sommerfeld_coefficient_mJ_per_K2_per_mol_of_atoms": 2.1, "density_g_per_cm3": 6.29, "volume_Å3_per_atom": 32.06, "magnetic_order": "antiferromagnetic", "kind_of_order_is_decided_in_this_method": true, "net_moment_μB_per_formula_unit": 0.0, "dimensions_of_bonding": 3, "is_polar": false, "nearest_neighbours_Å": {"Fe–Fe": 2.43, "La–Fe": 3.0, "La–In": 3.32}, "neighbours": {"La1": "2 Fe at 3.00 Å (48° apart), 2 In at 3.68 Å and 10 La (8 at 3.81 and 2 at 3.88 Å)", "La2": "2 Fe at 3.19 and 3.21 Å, 2 In at 3.32 and 4.16 Å and 9 La at 3.48 to 4.12 Å", "Fe1": "8 La at 3.21 Å [cube]", "Fe2": "1 Fe at 2.43 Å and 8 La (4 at 3.00 and 4 at 3.19 Å)", "In": "12 La (4 at 3.32, 4 at 3.68 and 4 at 4.16 Å)"}, "lowest_mixture_of_other_formulas": [{"formula": "La3In", "space_group": "P6_3/mmc", "share_of_atoms": 0.471, "formation_energy_eV_per_atom": -0.392, "structure_is_by_analogy": true}, {"formula": "La", "share_of_atoms": 0.353}, {"formula": "Fe", "share_of_atoms": 0.176}], "energy_above_that_mixture_meV_per_atom": 101}, "notes_on_the_results": {"notes": ["Started from a learned potential's guess instead, DFT relaxes the crystal into another form, which isn't clearly lower.", "The La₃In in the mixture lies 6 meV per atom below a measured form, which is in space group Pm-3m (COD 1538828).", "The relaxed crystal is itself among the listed phases, one built by analogy with a form of Tm₁₂Fe₃In₂."]}, "run_times": {"relaxation_and_ground_state": ["The learned potential PET-OMat, first guess at the structure, which DFT may not use (17 atoms): 9 s on 4 vCPUs (AMD EPYC).", "r²SCAN single point, 4 runs (17 atoms): from 27 s (96 k-points, light settings) to 42 s (3×3×3 k-mesh, spin-polarised) on 4 vCPUs (Intel Xeon), summing to 2.2 min.", "r²SCAN single point, 26 runs (spin-polarised): from 16 s (17 atoms, 96 k-points, light settings) to 2.2 min (34 atoms, 5×5×5 k-mesh) on 16 vCPUs, summing to 23 min.", "r²SCAN relaxation, 6 runs (spin-polarised): from 13 s (17 atoms, 3×3×3 k-mesh, 3 steps) to 91 s (34 atoms, 36 k-points, 5 steps) on 16 vCPUs, summing to 5.5 min.", "r²SCAN single point, 5 runs (17 atoms, spin-polarised, light settings): from 24 s to 76 s (both of those: 72 k-points) on 16 vCPUs, summing to 4.0 min.", "r²SCAN single point with band energies (34 atoms, 5×5×5 k-mesh, bands at 46 k-points, spin-polarised): 4.9 min on 16 vCPUs (Intel Xeon).", "Together these used 10 vCPU-hours."]}}